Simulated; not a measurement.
{"formula": "Sc4In", "space_group": "I4/mmm", "property": "relaxed structure and formation energy", "method": {"name": "r²SCAN", "program": "dft", "known_error": "On alloys and other crystals with few anions or none in our tests, it missed measured formation enthalpies by 0.05 eV per atom and volumes by 1.5% on average. Its competing phases and elements may have used any of our builds. Put on one zero, their energies agreed within 0.13 meV per atom in nine of ten, but about one magnetic run in fifty ended in another state."}, "notes": ["A learned potential took the relaxation's first steps, and DFT finished it. No distortion of lower symmetry was looked for, except any that an order of spins or orbitals brings, so the crystal may be unstable against one.", "The hull is built from a list of measured and predicted phases of these elements, in the same method. Most of those were relaxed by a learned potential and then loosely by DFT, which in a few left the potential's cell as it was.", "In our tests the cohesive energies of 22 transition metals missed by 0.4 eV per atom on average, and a compound carries its elements' errors in proportion.", "The states at the Fermi level are averaged over about 0.1 eV.", "A label such as Sc1 counts that element's sites, in the structure's order.", "The formation energy is relative to hcp Sc (ferromagnetic in r²SCAN, unlike the real metal; the moments lower that metal by about 40 meV per Sc atom) and tetragonal In.", "Our list of phases has no other structure of this formula, so none was compared.", "r²SCAN can give a metal moments that are too large, or that the real one lacks, and can choose the wrong order."], "values": {"formation_energy_eV_per_atom": -0.208, "energy_above_hull_meV_per_atom": 97, "cohesive_energy_eV_per_atom": 3.91, "band_gap_eV": 0.0, "states_at_fermi_level_per_eV_per_atom": 0.56, "unenhanced_sommerfeld_coefficient_mJ_per_K2_per_mol_of_atoms": 1.31, "density_g_per_cm3": 4.03, "volume_Å3_per_atom": 24.26, "magnetic_order": "antiferromagnetic", "kind_of_order_is_decided_in_this_method": true, "net_moment_μB_per_formula_unit": 0.0, "dimensions_of_bonding": 3, "is_polar": false, "nearest_neighbours_Å": {"Sc–In": 3.09, "Sc–Sc": 3.26}, "neighbours": {"Sc1": "12 Sc (4 at 3.26, 4 at 3.33 and 4 at 3.36 Å) [cuboctahedron]", "Sc2": "4 In at 3.09 Å and 8 Sc (4 at 3.26 and 4 at 3.36 Å) [cuboctahedron]", "In": "8 Sc at 3.09 Å and 4 In at 3.36 Å [cuboctahedron]"}, "lowest_mixture_of_other_formulas": [{"formula": "Sc3In", "space_group": "P6_3/mmc", "share_of_atoms": 0.8, "formation_energy_eV_per_atom": -0.382, "structure_is_from": "the Materials Project"}, {"formula": "Sc", "share_of_atoms": 0.2}], "energy_above_that_mixture_meV_per_atom": 97}, "structure": {"cell": {"a": 3.36, "c": 21.488}, "sites": [["Sc", "4e", 0, 0, 0.1957], ["Sc", "4e", 0, 0, 0.4079], ["In", "2a", 0, 0, 0]], "relaxed_in": "r²SCAN", "before_relaxation": {"source": "a calculated one from the Alexandria database", "space_group": "I4/mmm", "cell": {"a": 3.305, "c": 21.759}, "sites": [["Sc", "4e", 0, 0, 0.1979], ["Sc", "4e", 0, 0, 0.4049], ["In", "2a", 0, 0, 0]]}}, "run_times": {"relaxation_and_ground_state": ["The learned potential PET-MAD, first guess at the structure, which DFT may not use (5 atoms): 17 s on 4 vCPUs (AMD EPYC).", "r²SCAN single point, 19 runs: from 12 s (5 atoms, 100 k-points, spin-polarised) to 86 s (10 atoms, 200 k-points, spin-polarised, light settings) on 4 vCPUs (Intel Xeon), summing to 13 min.", "r²SCAN single point, 6 runs (spin-polarised): from 20 s (10 atoms, 196 k-points, light settings) to 71 s (20 atoms, 144 k-points, light settings) on 16 vCPUs (Intel Xeon), summing to 3.2 min.", "r²SCAN relaxation (5 atoms, 324 k-points, spin-polarised, 5 steps): 36 s on 4 vCPUs (Intel Xeon).", "r²SCAN single point (5 atoms, 400 k-points, spin-polarised, light settings): 93 s on 4 vCPUs (Intel Xeon).", "r²SCAN single point with band energies (10 atoms, 512 k-points, bands at 102 k-points, spin-polarised): 15 s on 16 vCPUs (Intel Xeon).", "Together these used 2.0 vCPU-hours."]}}